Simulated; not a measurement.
{"formula": "Al2Si4O10(O2)", "space_group": "P-1", "property": "phonon spectrum", "method": {"name": "harmonic phonons by finite displacements in r²SCAN+rVV10", "program": "The DFT code for the forces and phonopy 4.13 for the interpolation, with our own scripts for the force constants and sums", "known_error": "In our tests of r²SCAN on insulators without moments, the highest optical frequency at Γ, without any longitudinal shift, was typically 1.3% from the measured one (91 crystals) and the entropy at 298 K 1.2% (62), with nine in ten within about 6 and 4%, but one soft polar mode was 30% too low."}, "notes": ["The force constants are from frozen waves at 8 distinct wavevectors, on a superlattice that is at least 10 Å across.", "The LO–TO splitting is from Born charges and ε∞ found by perturbation theory with r²SCAN.", "The optical frequencies at Γ are without the shift of the longitudinal modes.", "The sums over the modes are given whether or not the crystal survives to each temperature, and leave out anharmonicity and thermal expansion.", "An instability between the calculated wavevectors could be missed, as could a weak one to a uniform strain.", "The Debye temperature is that of a Debye spectrum with the same mean frequency, and can lie far from the usual one, which rests on the sound waves.", "The dispersion's lines are in the reciprocal axes of the conventional cell, and run from Γ up to the wave that doubles the primitive cell. A point with * is interpolated, which is least sure for the lowest branches, and can make a real mode imaginary. At ζ = 0 the longitudinal modes have their shift for that direction.", "Wavevectors q are in the reciprocal axes of the conventional cell.", "The remaining notes are on the crystal's structure and ground state.", "The gap in r²SCAN+rVV10 is typically 20 to 30% too narrow, by our tests."], "caution": "Some of these results are doubtful; see the notes after them.", "values": {"has_imaginary_modes": false, "highest_frequency_cm-1": 1221, "optical_frequencies_at_gamma_cm-1": [105, 113, 147, 158, 163, 168, 205, 213, 230, 261, 291, 306, 306, 310, 343, 356, 380, 392, 399, 415, 418, 426, 432, 456, 463, 492, 512, 512, 556, 568, 585, 640, 656, 692, 704, 724, 802, 807, 829, 834, 839, 871, 929, 960, 1045, 1047, 1066, 1068, 1082, 1124, 1127], "highest_longitudinal_frequency_at_gamma_cm-1": 1221, "frequencies_at_zone_boundary_cm-1": {"q = (0, 0, 1/2)": [26, 43, 58, 95, 104, 151, 156, 164, 172, 202, 212, 232, 256, 292, 305, 308, 311, 343, 360, 379, 390, 398, 413, 419, 427, 434, 455, 491, 512, 512, 516, 556, 569, 585, 641, 655, 692, 702, 732, 806, 809, 830, 834, 839, 871, 960, 1045, 1047, 1056, 1066, 1067, 1082, 1123, 1127], "q = (1/2, 1/2, 0)": [53, 112, 119, 148, 201, 208, 220, 224, 261, 269, 270, 276, 295, 299, 320, 323, 332, 335, 336, 341, 347, 365, 376, 398, 411, 427, 439, 462, 519, 519, 535, 579, 581, 587, 641, 689, 694, 710, 710, 722, 750, 835, 841, 848, 889, 909, 973, 1035, 1043, 1045, 1131, 1142, 1176, 1202], "q = (1/2, 1/2, 1/2)": [62, 113, 118, 147, 193, 213, 223, 223, 252, 271, 275, 278, 297, 300, 318, 322, 329, 332, 339, 343, 349, 366, 376, 401, 410, 430, 436, 464, 518, 520, 535, 579, 579, 588, 640, 669, 687, 712, 722, 735, 747, 838, 838, 846, 894, 911, 975, 1030, 1043, 1045, 1133, 1140, 1182, 1196], "q = (1/2, 0, 1/2)": [64, 112, 121, 165, 185, 208, 217, 218, 250, 251, 277, 277, 294, 298, 311, 314, 320, 335, 342, 347, 366, 370, 394, 404, 407, 436, 447, 491, 505, 530, 531, 575, 579, 622, 632, 649, 651, 714, 744, 744, 758, 819, 821, 840, 898, 900, 995, 1009, 1062, 1064, 1122, 1156, 1168, 1178], "q = (0, 1/2, 1/2)": [71, 101, 121, 164, 184, 214, 219, 219, 248, 249, 273, 278, 287, 298, 310, 319, 322, 334, 342, 349, 369, 372, 391, 404, 406, 440, 443, 491, 508, 528, 530, 575, 580, 623, 637, 645, 654, 706, 744, 744, 752, 822, 826, 840, 898, 908, 997, 1003, 1064, 1064, 1130, 1142, 1171, 1178], "q = (0, 1/2, 0)": [73, 97, 124, 162, 185, 207, 214, 222, 250, 258, 276, 276, 292, 298, 311, 312, 315, 338, 341, 347, 367, 369, 392, 408, 408, 436, 444, 492, 509, 529, 533, 574, 580, 620, 636, 639, 667, 708, 732, 748, 763, 821, 826, 840, 886, 898, 1003, 1008, 1063, 1064, 1127, 1139, 1172, 1184], "q = (1/2, 0, 0)": [88, 91, 122, 166, 179, 211, 215, 224, 251, 254, 274, 277, 289, 297, 310, 313, 320, 337, 343, 348, 368, 370, 393, 406, 406, 440, 444, 493, 509, 527, 529, 577, 580, 618, 629, 640, 673, 705, 734, 746, 767, 820, 820, 840, 892, 902, 1000, 1007, 1062, 1064, 1121, 1155, 1166, 1183]}, "dispersion_cm-1": {"(ζ, 0, 0)": {"ζ = 0": [0, 0, 0, 105, 113, 148, 159, 163, 168, 205, 213, 232, 261, 291, 306, 310, 314, 343, 357, 380, 392, 399, 415, 424, 427, 439, 456, 475, 503, 512, 512, 556, 568, 626, 656, 662, 702, 704, 727, 802, 807, 830, 834, 839, 872, 931, 960, 1047, 1059, 1068, 1082, 1116, 1127, 1191], "ζ = 1/4*": [64, 81, 112, 138, 157, 173, 190, 202, 223, 232, 247, 255, 269, 281, 300, 309, 312, 316, 338, 371, 387, 407, 412, 416, 422, 435, 459, 480, 496, 514, 543, 548, 574, 624, 636, 653, 694, 706, 733, 775, 789, 817, 818, 840, 884, 916, 973, 1050, 1061, 1062, 1094, 1136, 1147, 1190], "ζ = 1/2": [88, 91, 122, 166, 179, 211, 215, 224, 251, 254, 274, 277, 289, 297, 310, 313, 320, 337, 343, 348, 368, 370, 393, 406, 406, 440, 444, 493, 509, 527, 529, 577, 580, 618, 629, 640, 673, 705, 734, 746, 767, 820, 820, 840, 892, 902, 1000, 1007, 1062, 1064, 1121, 1155, 1166, 1183]}, "(0, ζ, 0)": {"ζ = 0": [0, 0, 0, 105, 113, 148, 159, 163, 168, 205, 213, 232, 261, 291, 306, 310, 311, 345, 356, 380, 392, 399, 415, 424, 431, 439, 456, 469, 503, 512, 512, 556, 568, 626, 656, 662, 703, 704, 726, 802, 807, 830, 834, 839, 872, 929, 960, 1047, 1062, 1068, 1082, 1115, 1127, 1191], "ζ = 1/4*": [66, 81, 104, 139, 158, 176, 191, 199, 219, 234, 246, 258, 266, 281, 303, 305, 312, 318, 338, 371, 386, 407, 411, 415, 422, 430, 463, 479, 494, 517, 542, 547, 573, 625, 637, 657, 692, 705, 733, 772, 787, 818, 824, 840, 880, 912, 974, 1051, 1060, 1064, 1096, 1131, 1147, 1191], "ζ = 1/2": [73, 97, 124, 162, 185, 207, 214, 222, 250, 258, 276, 276, 292, 298, 311, 312, 315, 338, 341, 347, 367, 369, 392, 408, 408, 436, 444, 492, 509, 529, 533, 574, 580, 620, 636, 639, 667, 708, 732, 748, 763, 821, 826, 840, 886, 898, 1003, 1008, 1063, 1064, 1127, 1139, 1172, 1184]}, "(0, 0, ζ)": {"ζ = 0": [0, 0, 0, 105, 113, 151, 158, 163, 168, 205, 213, 231, 261, 291, 306, 310, 312, 343, 357, 380, 392, 399, 415, 418, 426, 432, 456, 492, 512, 512, 513, 556, 568, 585, 640, 656, 692, 704, 731, 807, 808, 829, 834, 839, 871, 960, 1045, 1047, 1057, 1066, 1068, 1082, 1124, 1127], "ζ = 1/4*": [18, 29, 40, 101, 108, 151, 157, 164, 169, 204, 213, 231, 259, 291, 305, 309, 312, 344, 357, 380, 392, 397, 413, 419, 428, 433, 455, 491, 512, 512, 515, 556, 569, 585, 641, 656, 692, 703, 732, 806, 808, 829, 834, 839, 871, 960, 1045, 1047, 1056, 1066, 1067, 1082, 1123, 1127], "ζ = 1/2": [26, 43, 58, 95, 104, 151, 156, 164, 172, 202, 212, 232, 256, 292, 305, 308, 311, 343, 360, 379, 390, 398, 413, 419, 427, 434, 455, 491, 512, 512, 516, 556, 569, 585, 641, 655, 692, 702, 732, 806, 809, 830, 834, 839, 871, 960, 1045, 1047, 1056, 1066, 1067, 1082, 1123, 1127]}}, "density_of_states": {"bin_width_cm-1": 100, "percent_of_modes": [2, 10, 14, 15, 11, 9, 7, 7, 8, 4, 6, 7, 0]}, "mean_frequency_cm-1": 544, "mean_frequency_by_element_cm-1": {"Al": 452, "Si": 606, "O": 539}, "debye_temperature_of_the_mean_frequency_K": 1044, "widest_gap_cm-1": 0, "zero_point_energy_meV_per_atom": 101.2, "vibrational_free_energy_meV_per_atom": {"50 K": 101, "100 K": 100, "200 K": 96, "298 K": 85, "600 K": 25, "1000 K": -105}, "vibrational_entropy_J_per_K_mol_atoms": {"50 K": 0.5, "100 K": 2.2, "200 K": 7.3, "298 K": 12.5, "600 K": 25.3, "1000 K": 36.7}, "isochoric_heat_capacity_J_per_K_mol_atoms": {"50 K": 1.2, "100 K": 4.4, "200 K": 10.7, "298 K": 15.0, "600 K": 21.1, "1000 K": 23.4}, "isochoric_specific_heat_at_298_K_J_per_g_K": 0.753, "mean_on_site_force_constant_N_per_m": {"Al": 381, "Si": 776, "O": 372}, "rms_displacement_along_one_axis_at_298_K_Å": {"Al": 0.071, "Si": 0.069, "O": 0.087}, "rms_displacement_along_one_axis_at_0_K_Å": {"Al": 0.043, "Si": 0.04, "O": 0.055}, "rms_displacement_by_axis_at_298_K_Å": {"Al": {"a": 0.071, "b": 0.067, "c": 0.073}, "Si": {"a": 0.07, "b": 0.065, "c": 0.071}, "O": {"a": 0.089, "b": 0.085, "c": 0.086}}}, "structure": {"cell": {"a": 5.214, "b": 5.222, "c": 9.274, "alpha": 85.96, "beta": 79.53, "gamma": 60.08}, "sites": [["Al", "2i", 0.1857, 0.1854, -0.0002], ["Si", "2i", 0.2394, 0.5065, 0.7033], ["Si", "2i", 0.4151, 0.1499, 0.2978], ["O", "2i", 0.0569, 0.9217, 0.072], ["O", "2i", 0.0624, 0.2839, 0.3643], ["O", "2i", 0.1394, 0.4959, 0.8802], ["O", "2i", 0.3937, 0.174, 0.6367], ["O", "2i", 0.4724, 0.6288, 0.6655], ["O", "2i", 0.4591, 0.1028, 0.1205]], "relaxed_in": "r²SCAN+rVV10", "starting_structure": "a calculated one from the Alexandria database"}, "ground_state": {"method": "r²SCAN+rVV10", "program": "dft", "energy_above_hull_meV_per_atom": 82, "magnetic_order": "none"}, "notes_on_the_results": {"notes": ["The zone's boundary is listed only where a wave doubles the cell. The softest mode there has 54% of its kinetic energy on O, 31% on Si and 16% on Al, and moves the atoms mostly along a.", "The spectrum has no gap wider than 6 cm⁻¹.", "The displacements are rough, since they rest on long waves that slide layers, chains or molecules past one another."]}, "run_times": {"this_property": ["r²SCAN+rVV10 single point, 244 runs: from 5 s (18 atoms, 96 k-points) to 36 s (36 atoms, 48 k-points) on 16 vCPUs (AMD EPYC), summing to 66 min.", "r²SCAN DFPT permittivity and Born charges with their ground state (18 atoms, 60 k-points, further k-points of its own for the field's response): 16 s on 4 vCPUs (Intel Xeon 6975P-C).", "phonopy, phonon spectrum and thermal properties from given force constants (18 atoms): 8 s on 4 vCPUs (AMD EPYC).", "phonopy, phonon density of states from given force constants (18 atoms): 4 s on 4 vCPUs (AMD EPYC).", "phonopy, phonon dispersion from given force constants (18 atoms): 1 s on 4 vCPUs (AMD EPYC).", "Together these used 18 vCPU-hours."]}}